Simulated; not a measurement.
{"formula": "ErPt2Si2", "space_group": "I4/mmm", "property": "surface energy and work function", "of": {"face": "(0 0 1)", "terminations": ["Er, with Si at 1.15 Å beneath it as cut", "Si, with 2 Pt at 1.30 Å beneath it as cut"]}, "method": {"name": "r²SCAN on a slab", "program": "our DFT code", "known_error": "In our r²SCAN tests, work functions were 0.2 eV too low on average and up to 0.7 (37 faces of 16 crystals), and five elements' mean surface energies within 21% of measurement; compounds' are untested."}, "notes": ["The surface stress is rough: in our test on one face of a metal, it went from 0.8 to 1.9 N/m with the mesh and the thickness.", "The cut breaks 23.2 Er–Pt (3.21 Å), 23.2 Er–Si (3.15 Å) and 5.8 Si–Si (2.30 Å) bonds per nm², for the two new faces together.", "The slab's two sides differ, so its energy and stress are their means, and any pair of numbers is in the order of the terminations.", "The slab is bare and stoichiometric. A learned potential (PET-OMat) chose its cut and starting positions, from which r²SCAN relaxed it, with its middle held. A reconstruction may have been missed, and no other thickness was tried.", "The values leave out spin–orbit coupling.", "The remaining notes are on the crystal's structure and ground state.", "Er is calculated as trivalent, with its 4f electrons held in the core, so their moment and levels are left out. Its PAW file is pslibrary's, regenerated with an added f projector that was set by agreement with VASP.", "The ground state's values with spin–orbit coupling are our DFT code's without it, plus the changes that VASP finds in r²SCAN, since our DFT code can't add it with our PAW files that hold 4f electrons in the core."], "caution": "The crystal's structure or ground state is in some doubt; see the notes after the results.", "structure": {"cell": {"a": 4.152, "c": 9.785}, "sites": [["Er", "2a", 0, 0, 0], ["Pt", "4d", 0, 0.5, 0.25], ["Si", "4e", 0, 0, 0.3823]], "relaxed_in": "r²SCAN", "starting_structure": "a calculated one from the Materials Project", "slab": {"atoms": 15, "thickness_A": 14.7, "surface_cell": {"a": 4.15, "b": 4.15, "gamma": 90.0}}}, "values": {"mean_surface_energy_J_per_m2": 1.73, "work_function_eV": [2.76, 4.59], "mean_tensile_surface_stress_averaged_over_directions_N_per_m": 0.1, "outer_atoms_move_out_from_slab_middle_A": [{"Er": -0.35}, {"Si": -0.11}]}, "ground_state": {"method": "r²SCAN", "program": "our DFT code", "energy_above_hull_meV_per_atom": 67, "magnetic_order_without_4f_moments": "none"}, "notes_on_the_results": {"notes": ["Another cut of this face gives 1.72 J/m².", "The remaining notes are on the crystal's structure and ground state.", "The crystal lies 67 meV per atom above another structure of this formula, one from the Materials Project in space group P4/nmm."]}, "run_times": {"this_property": ["The learned potential PET-OMat, first guess at the structure, which DFT may not use (5 atoms): 14 s on 4 vCPUs (Intel Xeon).", "The learned potential PET-OMat, screening and relaxations of candidate slabs, 3 runs (at most 112 atoms): from 30 s (1 face) to 2.5 min (12 faces) on 16 vCPUs, summing to 3.8 min.", "Our DFT code, r²SCAN relaxation in a fixed cell (30 atoms, 45 k-points, cell with vacuum, 5 steps): 5 s on one H100 GPU.", "Our DFT code, r²SCAN relaxation in a fixed cell, 4 runs (cell with vacuum): from 25 s (15 atoms, 81 k-points, 4 steps) to 2.4 min (30 atoms, 45 k-points, 9 steps) on 16 vCPUs (Intel Xeon), summing to 5.2 min.", "Our DFT code, r²SCAN single point, 6 runs: from 24 s (5 atoms, 14×14×14 k-mesh) to 3.4 min (30 atoms, 98 k-points, cell with vacuum) on 4 vCPUs, summing to 8.8 min.", "Our DFT code, r²SCAN single point, 4 runs: from 25 s (10 atoms, 1,372 k-points) to 2.5 min (20 atoms, 196 k-points, cell with vacuum) on 16 vCPUs, summing to 4.5 min.", "Together these used 4.2 vCPU-hours and 5 s of an H100.", "These runs were for 5 cuts of its faces together."]}}